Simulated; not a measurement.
{"formula": "La2FeN3", "space_group": "C2/c", "property": "altermagnetism and spin splitting", "method": {"name": "r²SCAN", "program": "dft", "known_error": "Its classing of a given order agreed with a second analysis for all 137 antiferromagnets in our tests, so it is as sure as the calculated order and structure."}, "notes": ["These values belong to the calculated collinear order, which may well not be the real one, and another order would have others.", "The remaining notes are on the crystal's structure and ground state.", "r²SCAN can choose the wrong magnetic order, or give one to a crystal that really has none."], "caution": "The crystal's structure or ground state is in some doubt; see the notes after the results.", "values": {"is_altermagnet": false, "largest_spin_moment_within_a_sphere_μB": 2.92, "best_other_order_less_best_altermagnet_meV_per_magnetic_atom": -11}, "structure": {"cell": {"a": 5.531, "b": 10.993, "c": 12.009, "beta": 93.23}, "sites": [["La", "8f", 0.236, 0.2049, 0.3489], ["La", "8f", 0.241, 0.1047, 0.9283], ["Fe", "8f", 0.2236, 0.5002, 0.8309], ["N", "4e", 0, 0.3972, 0.25], ["N", "4e", 0, 1.0024, 0.25], ["N", "8f", 0.1851, 0.3241, 0.8693], ["N", "8f", 0.2272, 0.0988, 0.5355]], "relaxed_in": "r²SCAN", "starting_structure": "a calculated one from the Alexandria database"}, "ground_state": {"method": "r²SCAN", "program": "dft", "energy_above_hull_meV_per_atom": 0, "magnetic_order": "antiferromagnetic"}, "notes_on_the_results": {"notes": ["In the calculated order, spins are opposed in all of the Fe–Fe pairs at 3.06 Å and in all at 3.71 Å. The real crystal's pattern can be another.", "It isn't an altermagnet, since an inversion takes one spin's atoms to the other's, which makes the two spins' bands the same at every k-point. Of the orders that were searched, the best altermagnet lies 11 meV per Fe higher. That compares the best order of each sort on the structure and k-points of the search's rougher runs, and so leaves out what each gains by relaxing.", "The remaining notes are on the crystal's structure and ground state.", "Without a U, the gap in r²SCAN of a compound with moments on an open d shell can be several times too narrow."]}}